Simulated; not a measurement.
{"material": "amorphous SiO₂/largely crystalline HfO₂ with an oxide layer of 50% Ce and 50% Cs, at 3.6×10¹⁴ cations/cm²", "family": "thinner and thicker dipole layers between amorphous silica and largely crystalline hafnia", "design": {"dopant": "Ce", "codopant": "Cs", "share": 50, "cations": 4}, "added_cations_1e14_per_cm2": {"Ce": 1.81, "Cs": 1.81}, "method": "Learned potentials made this structure. NEP89 quenched the two films, and PET-MAD relaxed them, and then, with every mass set to 25 u, melted the middle of the stack at 5000 K, held it at 3200 K for 4.5 ps, cooled it to 1400 K in 9 ps and then to 100 K, and relaxed it. r²SCAN at 500 eV (PAW, Γ point, dipole correction) then relaxed it for up to 12 steps, towards 0.12 eV/Å. Atoms tagged 0 stayed where the potentials put them, and those tagged 2 moved as one body. The undoped stacks' and crystalline oxides' values were calculated beforehand in the DFT code, with the same PAW files. A threshold shift is the vacuum step of a blank, which is the same stack with a layer of HfO₂, less this stack's. The blank's layer has as many cations as this one. What HSE06 adds to the blank is taken from a blank with eight. No cell was tested for whether bonds still join the silica to the hafnia.", "check_against_measurements": "At this dose the method failed its check. With La, Al and Y, mean shifts from the blank were 0.165 V off, where predicting no shift gives 0.166, though the three came out in the measured order. From the stack with no layer, which wasn't the check's zero, they were 0.05 V off. The measured values were interpolated or scaled from other doses, and the other elements and quantities are unchecked at this one. No measured shift was compared for Ce. No measured shift was compared for Cs.", "limits": "There is no silicon channel, gate metal or fixed charge, and the layer was put at the interface by hand. The potentials have no explicit long-range electrostatics. PET-MAD's energies favour large dipoles more than r²SCAN's do, so it probably exaggerates differences between layers. The slab's free faces can set its gap. The melt's height is fixed by an assumed volume for each oxide, which the added thickness mostly repeats.", "note": "This is one small glass. Its step scatters from glass to glass by 0.6 to 1.2 V, depending on the layer, so only the mean of many is a prediction. A state's shares are as the DFT code divides it among the atoms, and another division would give other shares.", "zero_of_the_shifts": "The blank only adds HfO₂ to HfO₂, which should shift nothing, yet its vacuum step lies 0.21 ± 0.05 V from that of the stack with no layer, for an unknown cause. So the zero of these shifts is unsure by about that much, and those from the blank were mostly more negative than the measured ones.", "threshold_shift_of_all_cells_V": {"mean": -0.886, "standard_error": 0.075, "cells": 119, "mean_from_the_stack_with_no_layer": -0.658}, "r2SCAN": {"vacuum_step_hafnia_less_silica_eV": -0.728, "slab_gap_eV": 1.652, "highest_filled_state_shares": {"O": 0.7, "Si": 0.0, "Hf": 0.01, "Ce": 0.28, "Cs": 0.01}, "lowest_empty_state_shares": {"O": 0.04, "Si": 0.0, "Hf": 0.0, "Ce": 0.96, "Cs": 0.0}, "threshold_shift_V": -0.231, "largest_force_left_eV_per_angstrom": 0.038, "dopants": {"Ce": {"effective_coordination_number": 3.36, "oxygen_bond_angstrom": 2.09, "share_of_its_oxygens_on_Si": 0.14, "share_of_its_oxygens_on_Hf": 0.71}, "Cs": {"effective_coordination_number": 6.99, "oxygen_bond_angstrom": 3.111, "share_of_its_oxygens_on_Si": 0.5, "share_of_its_oxygens_on_Hf": 0.43}}, "Si_O_Si_bridges": 48, "oxygens_on_one_Si": 1, "O_O_bonds": 0}, "structure_from_the_learned_potentials": {"cell_angstrom": [10.5, 10.5, 28.0], "elements": "O O O Si O O Si Si O O O O O O Si O O Si Si O O O Si O O Si Si Si Si O O O Si Si O O O O O O O O O Si O Si O O O O O O Si Si Si O Si O Si O Si O O Si O Si Si O O O O O O O Hf O O O Hf O O O Hf O O O O Hf Hf Hf O Hf Hf Hf O Hf Hf O Hf O Hf Hf O O O Hf Hf O O O O O Hf O O O Hf O O O Hf Hf O Hf O Hf Hf O O O O O O O O O Hf O O O O O O O O O Ce Cs Cs O Ce O O", "tags": "001010111011001110000110000011110101011110001100110011000111111100001100212122211211121222112121112111212212211112122212222121111112221122221212111111111", "positions_angstrom": [[1.993, 1.491, 8.692], [4.124, 2.274, 7.296], [4.61, 9.45, 12.471], [9.264, 4.665, 5.771], [8.572, 8.604, 9.657], [5.684, 2.677, 5.264], [5.015, 9.482, 9.227], [3.636, 4.241, 11.035], [8.362, 0.576, 10.181], [8.797, 4.752, 7.326], [0.349, 6.979, 11.894], [0.762, 5.773, 9.523], [2.145, 7.383, 7.756], [10.11, 0.345, 8.448], [6.622, 4.997, 10.611], [10.061, 9.766, 11.817], [3.442, 3.542, 9.589], [0.971, 0.713, 7.685], [4.201, 2.12, 5.69], [4.209, 0.537, 5.328], [8.827, 8.846, 5.781], [3.7, 3.178, 12.247], [8.76, 10.098, 8.981], [0.707, 1.694, 6.402], [6.186, 9.282, 5.76], [2.077, 8.446, 6.523], [9.853, 7.606, 6.091], [4.667, 9.713, 6.148], [3.942, 1.604, 12.59], [6.774, 8.668, 11.672], [2.018, 8.957, 12.149], [6.621, 4.504, 9.058], [0.854, 7.152, 8.72], [9.062, 3.404, 11.081], [7.365, 2.613, 7.395], [5.066, 5.05, 11.098], [4.688, 10.034, 7.737], [3.598, 9.109, 9.977], [4.905, 8.418, 15.411], [0.819, 8.385, 9.82], [5.509, 1.274, 12.438], [10.065, 7.369, 7.717], [2.804, 2.816, 5.117], [7.881, 3.848, 8.313], [5.729, 0.022, 10.259], [8.907, 0.458, 11.695], [1.689, 9.894, 7.128], [1.978, 3.761, 7.394], [10.273, 4.406, 11.54], [7.379, 6.414, 10.604], [3.549, 8.567, 5.848], [7.71, 10.076, 7.784], [6.09, 10.247, 11.899], [0.801, 5.588, 11.14], [2.926, 2.761, 8.263], [8.186, 3.61, 5.098], [1.425, 3.113, 6.008], [5.976, 8.16, 9.177], [0.599, 8.545, 11.426], [7.616, 0.203, 12.618], [7.18, 7.982, 10.278], [1.186, 0.883, 15.853], [3.418, 1.305, 14.087], [3.331, 9.668, 11.475], [9.304, 6.249, 5.355], [7.235, 2.443, 5.773], [7.643, 9.903, 6.174], [7.726, 0.898, 5.482], [8.946, 3.324, 9.463], [2.363, 5.194, 11.46], [0.268, 4.088, 5.438], [0.856, 7.983, 5.539], [8.254, 4.871, 22.849], [9.35, 8.335, 19.179], [1.71, 3.118, 22.473], [7.523, 6.008, 13.848], [8.252, 1.371, 22.845], [0.238, 10.119, 21.088], [9.625, 8.368, 21.374], [3.848, 10.27, 17.158], [6.829, 8.399, 18.943], [0.236, 3.12, 21.086], [5.329, 8.4, 17.459], [9.287, 3.169, 17.201], [9.296, 4.858, 19.271], [2.961, 10.126, 20.89], [4.096, 8.45, 19.206], [1.711, 10.119, 22.476], [1.711, 6.617, 22.469], [6.961, 6.618, 22.477], [4.055, 4.827, 19.184], [2.705, 3.154, 18.764], [4.377, 8.371, 21.372], [2.769, 10.128, 18.865], [3.005, 8.371, 22.842], [8.032, 10.117, 18.732], [7.904, 6.676, 18.705], [9.31, 6.555, 17.221], [6.957, 3.118, 22.474], [4.087, 6.621, 17.382], [7.918, 3.123, 18.744], [0.093, 4.87, 17.753], [0.562, 1.37, 22.902], [4.043, 3.075, 17.262], [3.005, 4.868, 22.84], [9.624, 1.369, 21.374], [0.077, 1.512, 17.4], [5.814, 8.372, 22.902], [5.487, 3.118, 21.084], [5.234, 5.034, 15.362], [6.824, 1.37, 19.098], [9.339, 1.402, 19.179], [5.39, 1.398, 17.678], [2.963, 6.62, 20.886], [6.585, 6.801, 16.989], [5.489, 6.62, 21.087], [4.372, 1.368, 21.374], [0.564, 4.872, 22.899], [6.534, 2.997, 17.173], [8.212, 10.119, 20.891], [6.96, 10.119, 22.474], [9.623, 4.869, 21.374], [8.255, 8.369, 22.847], [5.307, 4.858, 17.338], [0.564, 8.366, 22.9], [2.7, 6.588, 18.766], [0.072, 8.197, 17.341], [3.046, 0.772, 11.497], [1.276, 3.284, 17.255], [4.095, 1.366, 19.265], [6.824, 4.92, 18.788], [8.211, 6.619, 20.891], [0.239, 6.618, 21.08], [5.812, 4.869, 22.899], [6.495, 10.21, 17.219], [1.538, 4.865, 19.189], [4.376, 4.869, 21.37], [5.811, 1.368, 22.9], [2.958, 3.114, 20.887], [3.003, 1.37, 22.85], [9.556, 10.105, 17.28], [8.209, 3.122, 20.89], [1.569, 8.518, 18.669], [5.491, 10.12, 21.081], [1.17, 8.693, 15.715], [1.562, 1.248, 18.755], [6.082, 6.905, 14.525], [7.334, 2.886, 14.334], [2.406, 4.185, 14.716], [7.575, 3.99, 11.503], [2.59, 10.04, 15.114], [1.302, 6.426, 17.24], [9.412, 2.025, 11.907]]}, "structure_after_r2SCAN": {"cell_angstrom": [10.5, 10.5, 28.0], "elements": "O O O Si O O Si Si O O O O O O Si O O Si Si O O O Si O O Si Si Si Si O O O Si Si O O O O O O O O O Si O Si O O O O O O Si Si Si O Si O Si O Si O O Si O Si Si O O O O O O O Hf O O O Hf O O O Hf O O O O Hf Hf Hf O Hf Hf Hf O Hf Hf O Hf O Hf Hf O O O Hf Hf O O O O O Hf O O O Hf O O O Hf Hf O Hf O Hf Hf O O O O O O O O O Hf O O O O O O O O O Ce Cs Cs O Ce O O", "tags": "001010111011001110000110000011110101011110001100110011000111111100001100212122211211121222112121112111212212211112122212222121111112221122221212111111111", "positions_angstrom": [[1.993, 1.491, 8.692], [4.124, 2.274, 7.296], [4.579, 9.304, 12.413], [9.264, 4.665, 5.771], [8.576, 8.595, 9.64], [5.684, 2.677, 5.264], [4.967, 9.537, 9.256], [3.618, 4.231, 11.036], [8.326, 0.565, 10.17], [8.797, 4.752, 7.326], [0.274, 6.954, 11.864], [0.755, 5.763, 9.499], [2.145, 7.383, 7.756], [10.11, 0.345, 8.448], [6.613, 5.035, 10.62], [9.993, 9.762, 11.829], [3.432, 3.541, 9.586], [0.971, 0.713, 7.685], [4.201, 2.12, 5.69], [4.209, 0.537, 5.328], [8.827, 8.846, 5.781], [3.638, 3.154, 12.228], [8.762, 10.095, 8.978], [0.707, 1.694, 6.402], [6.186, 9.282, 5.76], [2.077, 8.446, 6.523], [9.853, 7.606, 6.091], [4.667, 9.713, 6.148], [3.73, 1.586, 12.678], [6.818, 8.793, 11.648], [1.948, 8.89, 12.136], [6.643, 4.539, 9.063], [0.854, 7.152, 8.72], [9.053, 3.402, 11.074], [7.365, 2.613, 7.395], [5.052, 5.022, 11.086], [4.688, 10.034, 7.737], [3.538, 9.128, 9.96], [3.604, 8.989, 15.309], [0.782, 8.38, 9.816], [5.288, 1.158, 12.654], [10.065, 7.369, 7.717], [2.804, 2.816, 5.117], [7.881, 3.848, 8.313], [5.612, 0.118, 10.3], [8.838, 0.479, 11.696], [1.689, 9.894, 7.128], [1.978, 3.761, 7.394], [10.283, 4.389, 11.522], [7.336, 6.464, 10.622], [3.549, 8.567, 5.848], [7.71, 10.076, 7.784], [6.014, 10.285, 11.924], [0.787, 5.585, 11.11], [2.926, 2.761, 8.263], [8.186, 3.61, 5.098], [1.425, 3.113, 6.008], [5.951, 8.235, 9.217], [0.519, 8.529, 11.415], [7.513, 0.353, 12.592], [7.17, 8.032, 10.291], [0.393, 1.271, 15.934], [2.994, 1.441, 14.097], [3.269, 9.61, 11.489], [9.304, 6.249, 5.355], [7.235, 2.443, 5.773], [7.643, 9.903, 6.174], [7.726, 0.898, 5.482], [8.938, 3.311, 9.46], [2.357, 5.222, 11.433], [0.268, 4.088, 5.438], [0.856, 7.983, 5.539], [7.152, 5.448, 22.664], [8.274, 8.906, 18.972], [0.608, 3.696, 22.288], [6.498, 6.394, 13.69], [7.15, 1.949, 22.66], [-0.863, 10.697, 20.903], [8.523, 8.946, 21.189], [2.87, 10.809, 17.066], [5.746, 8.966, 18.776], [-0.865, 3.698, 20.901], [4.239, 8.983, 17.294], [8.253, 3.702, 17.013], [8.228, 5.425, 19.068], [1.86, 10.703, 20.705], [2.987, 9.016, 19.038], [0.609, 10.696, 22.29], [0.609, 7.195, 22.284], [5.86, 7.196, 22.292], [2.974, 5.392, 19.009], [1.636, 3.73, 18.587], [3.275, 8.948, 21.187], [1.685, 10.737, 18.694], [1.903, 8.948, 22.656], [6.974, 10.673, 18.533], [6.843, 7.263, 18.498], [8.248, 7.119, 17.008], [5.856, 3.696, 22.289], [3.051, 7.172, 17.248], [6.873, 3.689, 18.546], [-0.954, 5.436, 17.557], [-0.54, 1.947, 22.716], [2.996, 3.639, 17.096], [1.903, 5.446, 22.655], [8.523, 1.946, 21.189], [-0.931, 2.043, 17.256], [4.712, 8.95, 22.717], [4.385, 3.695, 20.899], [4.156, 5.561, 15.199], [5.761, 1.933, 18.92], [8.273, 1.966, 18.991], [4.353, 1.949, 17.504], [1.861, 7.198, 20.701], [5.538, 7.42, 16.759], [4.387, 7.198, 20.902], [3.27, 1.946, 21.189], [-0.538, 5.449, 22.714], [5.491, 3.557, 16.994], [7.111, 10.697, 20.706], [5.858, 10.697, 22.289], [8.521, 5.447, 21.189], [7.153, 8.946, 22.662], [4.228, 5.398, 17.184], [-0.538, 8.944, 22.715], [1.626, 7.177, 18.583], [-0.991, 8.763, 17.06], [2.936, 0.699, 11.556], [0.237, 3.844, 17.052], [3.027, 1.952, 19.081], [5.762, 5.504, 18.58], [7.109, 7.197, 20.706], [-0.863, 7.196, 20.895], [4.711, 5.446, 22.714], [5.476, 10.77, 17.026], [0.46, 5.434, 19.002], [3.274, 5.446, 21.185], [4.709, 1.946, 22.715], [1.856, 3.692, 20.702], [1.902, 1.948, 22.664], [8.502, 10.684, 17.076], [7.107, 3.7, 20.705], [0.506, 9.154, 18.362], [4.389, 10.698, 20.896], [0.03, 9.147, 15.385], [0.477, 1.864, 18.685], [5.072, 7.335, 14.382], [6.601, 3.451, 14.28], [1.598, 4.099, 14.465], [7.586, 4.032, 11.502], [1.731, 10.319, 15.06], [0.246, 7.001, 17.072], [9.41, 2.024, 11.887]]}, "run_times": ["melt and quench of 2 cells with the learned potential PET-MAD, 64 runs (153 atoms): 3,071 to 5,132 s each on 4 vCPUs (AMD EPYC, Intel Xeon).", "r²SCAN relaxation, 125 runs (153 atoms): 310 to 4,930 s each on 16 vCPUs (AMD EPYC, Intel Xeon).", "HSE06 single point, 4 runs (153 atoms): 398 to 984 s each on 16 vCPUs (AMD EPYC, Intel Xeon).", "r²SCAN relaxation, with no result as it passed its time limit: 21,604 s on 16 vCPUs (AMD EPYC)."]}